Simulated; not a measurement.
{"formula": "Zr2Cr3Si", "space_group": "Cmcm", "property": "Bader charges", "method": {"name": "r²SCAN, with Bader's analysis of the density", "program": "our DFT code", "known_error": "In our tests on over 100 crystals, our DFT code's and VASP's mean charges of an element differed by 0.01 e in the median, and by about 0.3 e at most, in perchlorates, where our DFT code's match a calculation with all the electrons."}, "notes": ["A Bader charge is not an oxidation state: in a salt it's usually smaller, and in an alloy it also counts how the atoms share the space.", "Our own script averages the atoms' charges, and gives any maximum of the density on a bond between two like atoms of a non-metal or metalloid to those atoms.", "Electrons between the atoms, as in an electride, count as an atom's unless the density has a maximum there.", "The remaining notes are on the crystal's structure and ground state.", "r²SCAN puts the magnetic metals Cr, Fe and Co too low in energy beside many of their compounds, so one that has been made can seem unstable, most of all where that element is among its competing phases.", "A non-collinear magnetic order, of which none was calculated, may be lower.", "r²SCAN can give a metal moments that are too large, or that the real one lacks, and can choose the wrong order.", "r²SCAN's large moments on Cr made several metals' volumes over 5% too large in our tests."], "structure": {"cell": {"a": 5.393, "b": 8.705, "c": 8.362}, "sites": [["Zr", "8f", 0, 0.3356, 0.0576], ["Cr", "4c", 0, 0.8272, 0.25], ["Cr", "8g", 0.2475, 0.587, 0.25], ["Si", "4a", 0, 0, 0]], "relaxed_in": "r²SCAN", "starting_structure": "a calculated one from the Alexandria database"}, "values": {"mean_charges_e": {"Zr": 1.14, "Cr": -0.27, "Si": -1.46}, "mean_basin_volumes_Å3": {"Zr": 15.8, "Cr": 15.4, "Si": 20.3}}, "ground_state": {"method": "r²SCAN", "program": "our DFT code", "energy_above_hull_meV_per_atom": 208, "magnetic_order": "ferrimagnetic"}, "notes_on_the_results": {"notes": ["The remaining notes are on the crystal's structure and ground state.", "The crystal's relaxation began in space group P6_3/mmc with 12 atoms in the primitive cell, and didn't keep that symmetry."]}, "run_times": {"this_property": ["Our DFT code, r²SCAN single point with Bader charges (12 atoms, 500 k-points, spin-polarised): 40 s on 16 vCPUs (AMD EPYC)."]}}